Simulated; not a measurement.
{"material": "amorphous Ti₀.₈Sr₀.₂O₁.₈ on 4H-SiC", "family": "amorphous insulators on GaN and silicon carbide", "design": {"channel": "4H-SiC", "host": "Ti", "guest": "Sr", "share": 0.2, "nitrogen": 0}, "what": "one cell of amorphous Ti₀.₈Sr₀.₂O₁.₈", "formula": "Sr7Ti28O63", "method": "Quenched from the melt with the learned potential PET-MAD, which also gave the vibrations, and relaxed with its cell in r²SCAN (our DFT code). The gap with vibrations is from one snapshot, so its difference from the gap at rest is noisy. A gap is at Γ. It passes over one filled level for every 20 anions, and up to as many empty ones that are spread over fewer than ten atoms. The number of empty levels that are passed over is 3 in r²SCAN, 1 in HSE06, and in dielectric-dependent PBE0 1 at rest and 0 in the snapshot. So those four gaps may not all end on the same level. With no empty level passed over in each, and the same filled ones, the gaps would be 3.55, 4.76, 5.41 and 5.26 eV. Our DFT code is version 0.2.0, and VASP is version 6.6.1, in our patched build r10. PET-MAD gives forces in two ways, as the gradient of its energy and by a quicker direct prediction, which needn't agree with it. This cell was quenched with the gradient, and the glasses in the method's own check against measurements with the direct forces. The optical permittivity is from r²SCAN in VASP.", "check_against_measurements": {"summary": "Barriers for holes were compared with 18 photoemission values from three groups, mostly of simple oxides on GaN. A change of insulator within one group's values was 0.63 eV off, against 1.03 eV for predicting no change, but among the metal oxides alone it was hardly better than predicting no change. Barriers for electrons failed the same check (1.6 eV off, no better than no change), and oxynitrides, the interface's own dipole and the other properties are unchecked.", "properties": {"barrier for holes": {"bar": "missed, with an error in a change of 0.63 eV, where 0.5 was allowed and predicting no change gives 1.03", "least_change_taken_as_resolved": "0.65 eV"}}, "failed": {"barrier for electrons": "an error in a change of 1.63 eV, against a bar of 0.50 and 1.60 for predicting no change"}}, "known_limit": "Against 12 measured cases on GaN and SiC, ten of this method's conduction edges were within about 0.8 eV, as often high as low. MgO's was about 3 eV too low, and that of an oxide of Al and Ti 1.5 eV too high. So a change in the barrier for electrons between insulators was no better than predicting none.", "caveats": ["By our own rule, a cell is partly crystallised if its cations' strongest Bragg peak is over half a perfect crystal's. Glassy ones have 0.15 to 0.4 of it, and some lie between.", "The hybrid's gaps of these glasses can miss those of real films by about 2 eV either way. Silica's is 9.9 eV against a measured 8.9 (Afanas'ev and Stesmans, 2000), and MgO's barriers on GaN are 2.3 eV for holes and 0.1 for electrons, against a measured 1.2 and 2.8 (Supardan and colleagues, 2019)."], "quench_ps": 14.4, "partly_crystallised": false, "density_g_cm3": 3.55, "optical_permittivity_zz": 4.208, "gap_ev": {"r2scan": 3.671, "hse06": 4.786, "dielectric_dependent_pbe0": 5.433, "dielectric_dependent_pbe0_with_vibrations": 5.258}, "cations": {"Sr": {"anions_around": 7.0, "median_bond_angstrom": 2.609}, "Ti": {"anions_around": 5.071, "median_bond_angstrom": 1.9}}, "largest_force_left_ev_angstrom": 0.041, "structure_from_learned_potential": {"lattice_angstrom": [[11.154, 0.0, 0.0], [0.0, 11.154, 0.0], [0.0, 0.0, 11.154]], "sites_fractional": [["Sr", 0.0625, 0.1472, 0.9655], ["Ti", 0.3649, 0.9526, 0.3209], ["Sr", 0.808, 0.3914, 0.2765], ["Ti", 0.2622, 0.8574, 0.0314], ["Ti", 0.5565, 0.8504, 0.1596], ["O", 0.4315, 0.1552, 0.0859], ["O", 0.4908, 0.8542, 0.6539], ["Ti", 0.3774, 0.1181, 0.9433], ["O", 0.0252, 0.1332, 0.177], ["O", 0.1835, 0.6995, 0.7237], ["O", 0.5044, 0.1965, 0.441], ["O", 0.5051, 0.0639, 0.8614], ["O", 0.206, 0.3153, 0.6011], ["Ti", 0.5167, 0.489, 0.7366], ["O", 0.961, 0.2529, 0.6379], ["O", 0.8875, 0.7093, 0.1034], ["O", 0.0209, 0.3541, 0.8581], ["O", 0.5149, 0.9877, 0.2683], ["Ti", 0.8687, 0.6542, 0.9375], ["O", 0.2828, 0.7892, 0.3541], ["Ti", 0.0706, 0.2847, 0.5164], ["O", 0.0237, 0.5774, 0.9878], ["Sr", 0.8864, 0.9307, 0.1852], ["O", 0.7726, 0.5496, 0.4135], ["Ti", 0.1199, 0.8069, 0.383], ["O", 0.327, 0.7962, 0.8962], ["Ti", 0.8745, 0.8962, 0.8467], ["Ti", 0.5287, 0.719, 0.5788], ["O", 0.4899, 0.5532, 0.2767], ["O", 0.1315, 0.7817, 0.0916], ["O", 0.842, 0.9012, 0.4078], ["O", 0.0462, 0.1337, 0.4543], ["O", 0.4574, 0.6484, 0.7677], ["O", 0.3095, 0.2531, 0.8746], ["O", 0.9693, 0.9218, 0.7081], ["Ti", 0.6572, 0.1439, 0.3566], ["Ti", 0.7822, 0.5975, 0.5563], ["O", 0.1199, 0.8375, 0.5421], ["O", 0.7768, 0.2201, 0.4158], ["O", 0.8458, 0.4741, 0.6533], ["Ti", 0.0293, 0.7647, 0.67], ["O", 0.591, 0.4323, 0.8675], ["O", 0.9638, 0.7373, 0.832], ["O", 0.3724, 0.8624, 0.1494], ["Ti", 0.6041, 0.1247, 0.1159], ["Ti", 0.2971, 0.6389, 0.8202], ["Ti", 0.8945, 0.3589, 0.7462], ["Ti", 0.1153, 0.1153, 0.3007], ["O", 0.7611, 0.7744, 0.9051], ["O", 0.9381, 0.9712, 0.9662], ["Ti", 0.6598, 0.1341, 0.8149], ["O", 0.6206, 0.5693, 0.6341], ["O", 0.5936, 0.2464, 0.2322], ["O", 0.6164, 0.1481, 0.664], ["O", 0.5111, 0.7635, 0.4113], ["O", 0.8719, 0.3344, 0.0548], ["Ti", 0.3847, 0.6458, 0.3799], ["Ti", 0.4957, 0.09, 0.555], ["O", 0.6041, 0.9531, 0.0494], ["O", 0.5363, 0.7004, 0.0708], ["O", 0.26, 0.5308, 0.3339], ["O", 0.6875, 0.8137, 0.247], ["O", 0.0213, 0.4813, 0.1904], ["O", 0.8223, 0.4999, 0.8968], ["Sr", 0.2831, 0.9172, 0.6676], ["Ti", 0.0086, 0.4165, 0.0127], ["Ti", 0.5282, 0.5453, 0.1225], ["O", 0.6973, 0.7574, 0.5471], ["O", 0.2796, 0.0839, 0.2738], ["O", 0.7736, 0.2702, 0.814], ["O", 0.0866, 0.9416, 0.3056], ["O", 0.7482, 0.0007, 0.7979], ["O", 0.2462, 0.0146, 0.9665], ["O", 0.3945, 0.6157, 0.5331], ["O", 0.051, 0.6763, 0.3101], ["O", 0.3788, 0.9848, 0.4793], ["O", 0.3662, 0.1325, 0.6646], ["Ti", 0.3329, 0.2919, 0.6993], ["Sr", 0.558, 0.8318, 0.8634], ["Sr", 0.8567, 0.0615, 0.5649], ["Ti", 0.0333, 0.6571, 0.1423], ["O", 0.2557, 0.5764, 0.968], ["O", 0.4681, 0.3582, 0.6455], ["O", 0.3331, 0.461, 0.7954], ["O", 0.6717, 0.4654, 0.1008], ["O", 0.6388, 0.009, 0.4734], ["O", 0.9306, 0.6834, 0.5835], ["Ti", 0.722, 0.3782, 0.9657], ["Sr", 0.3838, 0.2967, 0.2724], ["O", 0.4146, 0.4288, 0.0735], ["Ti", 0.2938, 0.4181, 0.9651], ["O", 0.0163, 0.4284, 0.4511], ["Ti", 0.6931, 0.8574, 0.4112], ["Ti", 0.1168, 0.4568, 0.3256], ["O", 0.7279, 0.0746, 0.2165], ["O", 0.1617, 0.2963, 0.335], ["O", 0.163, 0.351, 0.0436], ["O", 0.6581, 0.2109, 0.9879]]}, "structure_after_r2scan": {"lattice_angstrom": [[11.338, -0.132, -0.045], [-0.132, 10.816, -0.087], [-0.045, -0.087, 11.3]], "sites_fractional": [["Sr", 0.0746, 0.1389, 0.9657], ["Ti", 0.3649, 0.9566, 0.3175], ["Sr", 0.806, 0.3935, 0.2694], ["Ti", 0.2684, 0.8451, 0.0316], ["Ti", 0.5542, 0.8508, 0.1574], ["O", 0.4319, 0.1573, 0.0855], ["O", 0.5, 0.8582, 0.649], ["Ti", 0.3787, 0.1131, 0.9454], ["O", 0.0294, 0.1299, 0.1763], ["O", 0.181, 0.6973, 0.7269], ["O", 0.5052, 0.2016, 0.4433], ["O", 0.5019, 0.0591, 0.8606], ["O", 0.2057, 0.3069, 0.6034], ["Ti", 0.5179, 0.4897, 0.7378], ["O", 0.9605, 0.2563, 0.6383], ["O", 0.8918, 0.7117, 0.1066], ["O", 0.018, 0.3466, 0.8614], ["O", 0.5128, 0.9958, 0.2625], ["Ti", 0.875, 0.6551, 0.9399], ["O", 0.2843, 0.79, 0.3557], ["Ti", 0.0684, 0.2887, 0.5192], ["O", 0.0267, 0.5775, 0.9926], ["Sr", 0.882, 0.9389, 0.1854], ["O", 0.7713, 0.5466, 0.4174], ["Ti", 0.1247, 0.8047, 0.3883], ["O", 0.3349, 0.797, 0.8919], ["Ti", 0.871, 0.8966, 0.8448], ["Ti", 0.5332, 0.7185, 0.5745], ["O", 0.4908, 0.5508, 0.2713], ["O", 0.1347, 0.7813, 0.0955], ["O", 0.8396, 0.9058, 0.4022], ["O", 0.0353, 0.1378, 0.4486], ["O", 0.4524, 0.6487, 0.7589], ["O", 0.3029, 0.2432, 0.8748], ["O", 0.9658, 0.9273, 0.7092], ["Ti", 0.6529, 0.1516, 0.3569], ["Ti", 0.7806, 0.5965, 0.559], ["O", 0.1231, 0.8376, 0.5468], ["O", 0.7723, 0.2294, 0.4177], ["O", 0.8423, 0.4743, 0.6571], ["Ti", 0.0286, 0.7697, 0.6721], ["O", 0.5938, 0.4375, 0.8669], ["O", 0.9666, 0.7392, 0.8338], ["O", 0.3737, 0.855, 0.1518], ["Ti", 0.6004, 0.13, 0.1194], ["Ti", 0.2956, 0.6365, 0.8182], ["Ti", 0.8929, 0.3586, 0.7501], ["Ti", 0.1148, 0.119, 0.3025], ["O", 0.7639, 0.7695, 0.906], ["O", 0.9306, 0.9746, 0.966], ["Ti", 0.6552, 0.1303, 0.815], ["O", 0.6209, 0.5709, 0.6356], ["O", 0.5907, 0.2573, 0.2346], ["O", 0.6154, 0.1463, 0.6658], ["O", 0.5155, 0.7645, 0.4081], ["O", 0.8663, 0.3329, 0.0542], ["Ti", 0.3894, 0.6471, 0.3746], ["Ti", 0.4982, 0.0894, 0.5528], ["O", 0.6018, 0.9554, 0.0491], ["O", 0.5334, 0.6985, 0.0644], ["O", 0.2643, 0.5293, 0.3273], ["O", 0.6834, 0.8155, 0.2431], ["O", 0.0192, 0.4753, 0.1914], ["O", 0.829, 0.4975, 0.8948], ["Sr", 0.2948, 0.9075, 0.6645], ["Ti", 0.0059, 0.4112, 0.0141], ["Ti", 0.5297, 0.5418, 0.1189], ["O", 0.6991, 0.7599, 0.5435], ["O", 0.2788, 0.0887, 0.2779], ["O", 0.7729, 0.2659, 0.8147], ["O", 0.0859, 0.9386, 0.3125], ["O", 0.7392, 0.9923, 0.7983], ["O", 0.2494, 0.0058, 0.9754], ["O", 0.3985, 0.613, 0.5253], ["O", 0.0592, 0.6662, 0.3142], ["O", 0.3826, 0.9824, 0.4755], ["O", 0.3685, 0.1263, 0.6636], ["Ti", 0.3296, 0.2857, 0.7022], ["Sr", 0.5627, 0.8277, 0.8623], ["Sr", 0.8517, 0.0648, 0.5629], ["Ti", 0.0335, 0.6563, 0.1455], ["O", 0.2574, 0.5809, 0.9686], ["O", 0.4633, 0.3568, 0.6489], ["O", 0.33, 0.4562, 0.8003], ["O", 0.6741, 0.4691, 0.0972], ["O", 0.638, 0.0112, 0.4683], ["O", 0.9269, 0.6897, 0.5852], ["Ti", 0.7222, 0.3776, 0.965], ["Sr", 0.3832, 0.309, 0.2781], ["O", 0.4137, 0.4255, 0.0691], ["Ti", 0.29, 0.4169, 0.9658], ["O", 0.026, 0.4386, 0.4579], ["Ti", 0.6934, 0.8566, 0.4065], ["Ti", 0.1159, 0.464, 0.327], ["O", 0.7251, 0.085, 0.2171], ["O", 0.1602, 0.2991, 0.3356], ["O", 0.1605, 0.3497, 0.0428], ["O", 0.653, 0.2128, 0.9873]]}, "run_times": ["r²SCAN and HSE06 on the channel's crystal in our DFT code (8 atoms): 8 s on 16 vCPUs (Intel Xeon).", "melt and quench of the insulator on the channel with PET-MAD, 10 runs (278 atoms): 1,322 to 4,256 s each on 16 vCPUs (AMD EPYC).", "r²SCAN relaxation of the stack in our DFT code, 10 runs (374 atoms): 235 to 494 s each on 16 vCPUs (Intel Xeon).", "melt, quench and vibrations of the glass with PET-MAD, on its energy's gradient, 6 runs (98 atoms): 3,254 to 5,744 s each on 4 vCPUs (AMD EPYC).", "r²SCAN relaxation of the glass in our DFT code, 6 runs (98 atoms): 133 to 632 s each on 16 vCPUs (AMD EPYC, Intel Xeon).", "levels of the glass in our DFT code, once with HSE06 and twice with dielectric-dependent PBE0, 6 runs (98 atoms): 265 to 808 s each on 16 vCPUs (AMD EPYC, Intel Xeon)."]}